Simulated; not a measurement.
{"formula": "C22H32CoN2O10", "space_group": "P1", "property": "relaxed structure and formation energy", "method": {"name": "r²SCAN+rVV10", "program": "dft", "known_error": "On molecular and organic crystals with hydrogen in our tests, none with a Hubbard U, it put 14 formation energies 0.1 eV per atom below their measured enthalpies, and made volumes 5% too small, on average. Its competing phases and elements may have used any of our builds. Put on one zero, their energies agreed within 0.13 meV per atom in nine of ten, but about one magnetic run in fifty ended in another state."}, "notes": ["The hull is built from a list of measured and predicted phases of these elements, in the same method. Most of those were relaxed by a learned potential and then loosely by DFT, which in a few left the potential's cell as it was.", "In our tests the cohesive energies of 22 transition metals missed by 0.4 eV per atom on average, and a compound carries its elements' errors in proportion.", "The formation energy leaves out zero-point energy, which matters with so much hydrogen.", "The cohesive energy is relative to free atoms, and not to free molecules.", "An organic compound can lie far above the hull and still keep, since its bonds change only over high barriers.", "The groups are judged by their atoms' distances, and leave out bonds to metals.", "A label such as N1 counts that element's sites, in the structure's order.", "The formation energy is relative to N₂ molecules, H₂ molecules, ferromagnetic fcc Co (lower in r²SCAN+rVV10 than its usual form), graphite and O₂ molecules.", "Our list of phases has no other structure of this formula, so none was compared.", "Without a U, the gap in r²SCAN+rVV10 of a compound with moments on an open d shell can be several times too narrow.", "r²SCAN+rVV10 can choose the wrong magnetic order, or give one to a crystal that really has none."], "caution": "Some of these results are doubtful; see the notes after them.", "structure": {"cell": {"a": 7.038, "b": 7.329, "c": 11.218, "alpha": 85.43, "beta": 75.92, "gamma": 85.77}, "sites": [["N", "1a", -0.01, -0.0002, 0.0001], ["N", "1a", 0.1714, 0.2119, 0.2982], ["H", "1a", -0.017, 0.2536, 0.9006], ["H", "1a", 0.0896, 0.7446, 0.5975], ["H", "1a", 0.0592, 0.0644, 0.8069], ["H", "1a", 0.1066, 0.1483, 0.4918], ["H", "1a", 0.0997, 0.4726, 0.3751], ["H", "1a", 0.1336, 0.8504, 0.3899], ["H", "1a", 0.1277, 0.785, 0.8847], ["H", "1a", 0.1385, 0.3586, 0.7044], ["H", "1a", 0.2504, 0.4756, 0.2249], ["H", "1a", 0.2807, 0.3704, 0.9927], ["H", "1a", 0.3652, 0.0249, 0.8922], ["H", "1a", 0.3872, 0.5762, 0.4261], ["H", "1a", 0.4096, 0.0239, 0.3075], ["H", "1a", 0.4211, 0.2381, 0.3698], ["H", "1a", 0.3751, 0.8791, 0.6661], ["H", "1a", 0.4693, 0.2215, 0.2075], ["H", "1a", 0.4205, 0.7433, 0.2222], ["H", "1a", 0.5112, 0.7045, 0.8283], ["H", "1a", 0.5516, 0.523, 0.039], ["H", "1a", 0.6186, 0.6621, 0.2545], ["H", "1a", 0.5946, 0.9812, 0.4676], ["H", "1a", 0.6695, 0.2008, 0.8207], ["H", "1a", 0.6917, 0.5026, 0.4735], ["H", "1a", 0.7155, 0.9229, 0.1081], ["H", "1a", 0.7439, 0.4381, 0.0807], ["H", "1a", 0.7131, 0.1427, 0.0287], ["H", "1a", 0.731, 0.941, 0.9471], ["H", "1a", 0.801, 0.5744, 0.88], ["H", "1a", 0.8598, 0.3537, 0.629], ["H", "1a", 0.9072, 0.8121, 0.2808], ["H", "1a", 0.9024, 0.2155, 0.4289], ["H", "1a", 0.9585, 0.7154, 0.0184], ["Co", "1a", 0.0867, 0.0981, 0.1497], ["C", "1a", -0.0018, 0.939, 0.4044], ["C", "1a", 0.0427, 0.1359, 0.413], ["C", "1a", 0.071, 0.1238, 0.8916], ["C", "1a", 0.0741, 0.8105, 0.9823], ["C", "1a", 0.1256, 0.4106, 0.2866], ["C", "1a", 0.2344, 0.7539, 0.0484], ["C", "1a", 0.2829, 0.1571, 0.888], ["C", "1a", 0.2968, 0.3513, 0.689], ["C", "1a", 0.3805, 0.1716, 0.2962], ["C", "1a", 0.3915, 0.2651, 0.7752], ["C", "1a", 0.4052, 0.4353, 0.5799], ["C", "1a", 0.5327, 0.8525, 0.6515], ["C", "1a", 0.5955, 0.267, 0.7535], ["C", "1a", 0.6089, 0.433, 0.557], ["C", "1a", 0.6078, 0.7584, 0.7441], ["C", "1a", 0.6547, 0.91, 0.5397], ["C", "1a", 0.7018, 0.3507, 0.6452], ["C", "1a", 0.7741, 0.002, 0.0221], ["C", "1a", 0.8102, 0.7199, 0.7239], ["C", "1a", 0.8568, 0.873, 0.5209], ["C", "1a", 0.9337, 0.7805, 0.613], ["C", "1a", 0.9516, 0.4542, 0.2306], ["O", "1a", 0.2748, 0.8628, 0.1201], ["O", "1a", 0.2855, 0.2357, 0.0024], ["O", "1a", 0.3033, 0.5163, 0.5004], ["O", "1a", 0.3159, 0.5975, 0.0304], ["O", "1a", 0.4789, 0.6903, 0.2886], ["O", "1a", 0.6878, 0.4764, 0.0106], ["O", "1a", 0.8693, 0.612, 0.2391], ["O", "1a", 0.8959, 0.62, 0.8045], ["O", "1a", 0.8994, 0.3308, 0.1741], ["O", "1a", 0.9187, 0.9412, 0.2978]], "relaxed_in": "r²SCAN+rVV10", "before_relaxation": {"source": "a measured one from the Crystallography Open Database", "space_group": "P1", "cell": {"a": 7.362, "b": 7.378, "c": 11.352, "alpha": 84.93, "beta": 75.99, "gamma": 84.77}, "sites": [["N", "1a", 0, 0, 0], ["N", "1a", 0.1658, 0.2048, 0.2987], ["H", "1a", 0.0042, 0.241, 0.8974], ["H", "1a", 0.0596, 0.7543, 0.6015], ["H", "1a", 0.0761, 0.069, 0.8178], ["H", "1a", 0.0963, 0.1376, 0.4808], ["H", "1a", 0.0981, 0.4562, 0.3665], ["H", "1a", 0.118, 0.8575, 0.394], ["H", "1a", 0.1276, 0.7923, 0.8976], ["H", "1a", 0.1644, 0.3605, 0.7032], ["H", "1a", 0.2283, 0.4585, 0.2318], ["H", "1a", 0.2808, 0.348, 0.9915], ["H", "1a", 0.3513, 0.037, 0.8967], ["H", "1a", 0.3735, 0.5607, 0.4391], ["H", "1a", 0.3917, 0.0342, 0.3165], ["H", "1a", 0.3944, 0.2261, 0.3649], ["H", "1a", 0.4179, 0.8809, 0.6555], ["H", "1a", 0.445, 0.2056, 0.2254], ["H", "1a", 0.455, 0.7374, 0.2304], ["H", "1a", 0.5383, 0.7216, 0.8114], ["H", "1a", 0.5844, 0.5434, 0.0279], ["H", "1a", 0.5963, 0.656, 0.2673], ["H", "1a", 0.6216, 0.9715, 0.472], ["H", "1a", 0.6368, 0.206, 0.8161], ["H", "1a", 0.6667, 0.4827, 0.4935], ["H", "1a", 0.7417, 0.9354, 0.0938], ["H", "1a", 0.7429, 0.4495, 0.0651], ["H", "1a", 0.746, 0.1334, 0.027], ["H", "1a", 0.763, 0.9607, 0.9507], ["H", "1a", 0.8108, 0.5932, 0.8615], ["H", "1a", 0.8129, 0.3417, 0.6388], ["H", "1a", 0.9162, 0.8357, 0.2787], ["H", "1a", 0.9215, 0.207, 0.4247], ["H", "1a", 0.984, 0.7273, 0.018], ["Co", "1a", 0.0888, 0.0963, 0.1499], ["C", "1a", 0.0001, 0.9348, 0.4036], ["C", "1a", 0.0387, 0.1291, 0.4119], ["C", "1a", 0.0793, 0.1235, 0.8927], ["C", "1a", 0.0805, 0.8099, 0.985], ["C", "1a", 0.1214, 0.4052, 0.2868], ["C", "1a", 0.2388, 0.7557, 0.0483], ["C", "1a", 0.2792, 0.158, 0.8908], ["C", "1a", 0.2958, 0.3544, 0.692], ["C", "1a", 0.3656, 0.1644, 0.3023], ["C", "1a", 0.3836, 0.2655, 0.7785], ["C", "1a", 0.4043, 0.4354, 0.5848], ["C", "1a", 0.5477, 0.8544, 0.6439], ["C", "1a", 0.577, 0.263, 0.7576], ["C", "1a", 0.5952, 0.4282, 0.5648], ["C", "1a", 0.6191, 0.7617, 0.7382], ["C", "1a", 0.6702, 0.9094, 0.5344], ["C", "1a", 0.6825, 0.3437, 0.6516], ["C", "1a", 0.7936, 0.0069, 0.0194], ["C", "1a", 0.8095, 0.7253, 0.7208], ["C", "1a", 0.861, 0.8707, 0.5178], ["C", "1a", 0.93, 0.7804, 0.6113], ["C", "1a", 0.9521, 0.4488, 0.2328], ["O", "1a", 0.273, 0.8637, 0.1195], ["O", "1a", 0.2772, 0.2389, 0.0038], ["O", "1a", 0.3061, 0.5202, 0.5034], ["O", "1a", 0.3225, 0.6028, 0.029], ["O", "1a", 0.4821, 0.6792, 0.2878], ["O", "1a", 0.6904, 0.4903, 0.012], ["O", "1a", 0.8676, 0.6043, 0.2471], ["O", "1a", 0.8922, 0.6271, 0.8039], ["O", "1a", 0.9062, 0.3285, 0.1745], ["O", "1a", 0.9266, 0.9377, 0.2965]]}}, "values": {"formation_energy_eV_per_atom": -0.404, "energy_above_hull_meV_per_atom": 148, "cohesive_energy_eV_per_atom": 4.69, "band_gap_eV": 1.99, "gap_is_direct": false, "least_direct_gap_eV": 2.01, "density_g_per_cm3": 1.62, "volume_Å3_per_atom": 8.34, "magnetic_order": "ferromagnetic", "kind_of_order_is_decided_in_this_method": false, "net_moment_μB_per_formula_unit": 3.0, "covalent_groups_of_non_metals_per_formula_unit": {"C11H14NO4": 2, "H2O": 2}, "dimensions_of_bonding": 0, "is_polar": true, "nearest_neighbours_Å": {"H–O": 0.98, "H–C": 1.08, "C–O": 1.25, "C–C": 1.38, "N–C": 1.47, "Co–O": 2.07}, "neighbours": {"N1 and N2": "3 C at 1.47 to 1.48 Å and 1 Co at 2.15 Å", "H1, H2, H3, H4, H5, H6, H7, H8, H9, H11, H13, H14, H15, H16, H18, H21, H22, H23, H24, H26, H27, H29, H31 and H32": "1 C at 1.08 to 1.10 Å", "H10, H17 and H25": "1 O at 0.98 Å, facing 1 O at 1.79 to 1.85 Å (O–H···O 156 to 169°)", "H12, H19, H20, H28 and H30": "1 O at 0.98 to 0.99 Å, facing 1 O at 1.63 to 1.74 Å (O–H···O 158 to 172°)", "Co": "4 O at 2.07 to 2.13 Å and 2 N at 2.15 Å [CoO₄N₂ octahedron, angles 79 to 102°]", "C1 and C7": "1 H at 1.10 Å, 1 O at 1.44 to 1.45 Å and 2 C at 1.51 to 1.52 Å", "C2, C3, C4 and C5": "2 H at 1.09 to 1.10 Å (105 to 108° apart), 1 N at 1.47 to 1.48 Å and 1 C at 1.51 to 1.52 Å (N–C–C 110 to 115°)", "C6 and C22": "2 O at 1.25 to 1.27 Å (123 to 124° apart) and 1 C at 1.51 Å", "C8, C12, C13, C14, C15, C16, C17 and C21": "1 H at 1.08 to 1.09 Å and 2 C at 1.38 to 1.40 Å (C–C–C 119 to 121°)", "C9 and C18": "3 H at 1.09 to 1.10 Å and 1 N at 1.47 to 1.48 Å", "C10 and C20": "3 C at 1.39 to 1.51 Å", "C11 and C19": "1 O at 1.35 Å and 2 C at 1.39 to 1.40 Å", "O1 and O9": "1 C at 1.27 Å and 1 Co at 2.07 to 2.09 Å (C–O–Co 115°)", "O2 and O10": "1 H at 0.98 to 0.99 Å, 1 C at 1.44 to 1.45 Å and 1 Co at 2.10 to 2.13 Å (C–O–Co 109 to 111°)", "O3 and O8": "1 H at 0.99 Å and 1 C at 1.35 Å", "O4 and O7": "1 C at 1.25 Å", "O5 and O6": "2 H at 0.98 Å (109 to 110° apart)"}, "lowest_mixture_of_other_formulas": [{"formula": "H2O", "space_group": "R-3", "share_of_atoms": 0.358, "formation_energy_eV_per_atom": -1.067, "structure_is_from": "the Materials Project"}, {"formula": "C", "share_of_atoms": 0.306}, {"formula": "NH3·H2O", "space_group": "Pbca", "share_of_atoms": 0.209, "formation_energy_eV_per_atom": -0.675}, {"formula": "CH4", "space_group": "I-43m", "share_of_atoms": 0.112, "formation_energy_eV_per_atom": -0.258, "structure_is_from": "the Materials Project"}, {"formula": "Co", "share_of_atoms": 0.015}], "energy_above_that_mixture_meV_per_atom": 148}, "measured": ["Measured at 293 K: a = 7.362 Å, b = 7.378 Å, c = 11.352 Å, α = 84.93°, β = 75.99° and γ = 84.77° (Dalton Transactions, 2007; COD 7005759). The relaxed volume is 6.0% smaller. In the measured cell, the relaxed fractional coordinates put every atom but H within 0.16 Å of its measured place, and every H within 0.36 Å. A measured place of H is often rough, above all where it was found with X-rays, which hardly see H and put it too near the atom that it is bonded to."], "notes_on_the_results": {"notes": ["DFT reaches this structure both by itself and after a learned potential has taken the relaxation's first steps. No distortion of lower symmetry was looked for, except any that an order of spins or orbitals brings, so the crystal may be unstable against one.", "Another state ties with parallel spins, which are shown by convention.", "Its volume ends 6% smaller than in the measured structure from which it began. The calculation leaves out thermal and zero-point expansion.", "The strongest bonds, judged by their lengths, form separate CoC₂₂O₈N₂H₂₈ and H₂O groups, and the shortest contact between those is H–O at 1.63 Å. Between atoms other than H it is O–O at 2.61 Å.", "The magnetic order is undecided, since the lowest states are too close to rank with confidence. The spins lie 7.0 Å or more apart and hardly couple, so they would be paramagnetic at all but the lowest temperatures.", "The band gap is indirect, from the zone-boundary point k = (0.5, 0, 0) to the zone-boundary point k = (0.5, 0.5, 0.5). Both edges of the gap belong to the minority spin. The least direct gap within one spin lies at the zone-boundary point k = (0.5, 0, 0.5). Here k is in the reciprocal axes of the conventional cell."]}, "run_times": {"relaxation_and_ground_state": ["The learned potential PET-OMat, first guess at the structure, which DFT may not use (67 atoms): 53 s on 4 vCPUs (AMD EPYC).", "r²SCAN+rVV10 single point, 19 runs: from 12 s (67 atoms, 24 k-points, light settings) to 2.9 min (67 atoms, 90 k-points, spin-polarised) on 16 vCPUs (AMD EPYC), summing to 13 min.", "r²SCAN+rVV10 relaxation, 8 runs (spin-polarised): from 36 s (67 atoms, 24 k-points, 2 steps) to 3.0 min (67 atoms, 90 k-points, 2 steps) on 16 vCPUs, summing to 16 min.", "r²SCAN+rVV10 single point with band energies, 2 runs (67 atoms, 90 k-points, spin-polarised): 2.6 min (bands at 59 k-points) and 4.3 min (bands at 106 k-points) on 16 vCPUs.", "Together these used 9.5 vCPU-hours."]}}